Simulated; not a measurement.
{"defect": "H in place of O", "place": "10.0 Å from the electrode's outer plane at interface 1, in the monoclinic HfO₂", "stack": "monoclinic HfO₂(010) between TiN(001) electrodes with 7.5 more O per nm²", "series": ["H in place of O, in a stack of monoclinic HfO₂(010) between TiN(001) electrodes with 7.5 more O per nm², by its depth", "Impurities in place of O in the middle of the oxide, in a stack of monoclinic HfO₂(010) between TiN(001) electrodes with 7.5 more O per nm², by the element", "H in place of O in the middle of the oxide, for monoclinic HfO₂ between electrodes, by the electrode"], "model": "The clean cell has 304 atoms and an area of 107 Å², with sides of 10.6 and 10.7 Å. It repeats the electrode and the oxide with no vacuum, so it's a shorted capacitor with two interfaces, whose outer planes of metal are 21.9 Å apart. The electrode is 5 atomic planes of rock-salt TiN(001). It's strained by +2.5% and −3.0% in the plane, to fit the oxide, which has r²SCAN's lattice. The oxide has 8 O atoms beyond its formula for each interface. From interface 1 to 2, its planes of 8 cations have 16, 16, 16, 16, 16, 16, 16 and 16 O atoms before, between and after them. The learned potential PET-MAD annealed its faces from 2200 K, with springs that kept the electrode whole and the layers from mixing. r²SCAN took the lowest of 3 such stacks, tried 14 local disturbances on it (none of the last round lowered it by over 0.06 eV), and relaxed its atoms and period. It is one model, and a real interface has many structures.", "method": "Plane-wave PAW DFT, with waves that fade out about a cutoff of 510 eV and end at 561, a shifted 2×2×1 k-mesh and 0.2 eV of Gaussian smearing, extrapolated to none. The meta-GGA r²SCAN and the screened hybrid HSE06 each relaxed all the atoms, and the meta-GGA LAK is a single point on r²SCAN's structures. Each functional's last run had a search for lower electronic states, and a free spin unless a note says otherwise. A hybrid gives the oxide the widest gap of these, and is the least suited to the metal. The learned potential PET-MAD relaxed 13 starts at this site. r²SCAN relaxed 1 of the resulting forms, and then the lowest with its ions moved as for a higher and a lower charge. HSE06 began from r²SCAN's lowest, from any near rival of another charge, and with those moves if a level lay near the Fermi level. Before r²SCAN's lowest form was chosen, another learned potential relaxed 64 distortions of the best so far, which gave no new form to try. The lattice is the clean stack's. Every formation energy includes r²SCAN's step to a 4×4×1 mesh, which is −0.04 eV. The oxide's band edges are its bulk's in the same functional, lined up by the potential at its inner atoms. The cell is neutral, so any charge on the defect comes from the electrodes, whose Fermi level sets it. Every value is for this cell's 9.4 × 10¹³ defects per cm², with no correction to a lone defect. Inside the oxide that density favours smaller charges, lowers a positive defect's levels and raises a negative one's. No value has vibrations or temperature.", "known_errors": "Against 10 measured barriers for electrons, in stacks with stoichiometric interfaces, HSE06 was 1.34 eV off on average (42% of their size), mostly too low. That failed our check, as it did no better between like cases than predicting no change. Against 8 measured barriers for electrons, in stacks with oxidised interfaces, HSE06 was 0.80 eV off on average (25% of their size), mostly too low. That failed our check, as it did no better between like cases than predicting no change. A defect's shift of the barrier had the measured sign in 9 of 9 cases in HSE06, as a median over sites, though 7 of those medians were under 0.1 eV. No formation energy or size of a shift was checked. Where this model's barriers differ from a real gate's, a defect inside the oxide can take another charge there, and its energy differs by about its charge times that. In r²SCAN, doubling the cell's area (at one k-point) lowered the formation energies of charged defects inside the oxide by 0.07 to 0.21 eV in HfO₂ (four cases, averaging 3.5% of their mean size) and by 0.4 to 0.5 eV in SiO₂ (three, 23%). It moved two in amorphous Al₂O₃ by −0.1 and +0.7 eV, the second of which had rebuilt the small cell's glass, and two at an interface by up to 0.06 eV. A harder search, from other random starts, agreed within 0.02 eV in 22 of 23 sampled cases, and lowered one O vacancy in a glass by 1.4 eV (23%). Both used only PET-MAD. Further starts from another learned potential lowered 5 of 50 cases by over 0.1 eV, by a median of 0.4 eV (19%) and up to 4.8, and the method says whether this case had those. No search annealed, so a lower form can still be missed, above all in a glass.", "conventions": "A formation energy exchanges atoms with H₂ molecules and O₂ molecules. Edges and peaks count from the Fermi level, and the near atoms' places from the defect, with z rising through the oxide from interface 1 to 2. The barrier runs from the Fermi level to the oxide's conduction edge, and HSE06's is for its own relaxed stack. The bands' shift fades towards a far electrode because the two are shorted. A peak is one in the density of Kohn–Sham states on the oxide's atoms near the defect, between −5 and +2.8 eV, and isn't a charge transition level. An orbital of both spins that lay wholly on those atoms would count as two states. The defect's charge state counts from the clean site, and is inferred from the count of electrons, the spin and the electrode's gain of Bader electrons, where those agree. Other charge states are given if they were found within 0.7 eV in r²SCAN, or 0.35 in HSE06. The electrode's gain is a tenth to four fifths of the charge, since the oxide's polarisation offsets part of it, and its outer layer can take part.", "the_site_in_the_clean_stack_in_r²SCAN": [{"atom": "O197", "bonds_angstrom": ["Hf 2.02", "Hf 2.06", "Hf 2.14"], "bader_charge": -1.34}], "formation_energy_eV": {"HSE06": 4.57, "LAK": 4.71, "r²SCAN": 4.67}, "inferred_charge_state": {"HSE06": "+1", "LAK": "+1", "r²SCAN": "+1"}, "electron_barrier_of_the_clean_interface_eV": {"HSE06": 2.16, "LAK": 2.04, "r²SCAN": 1.93}, "agreement_of_the_functionals": {"formation_energy": "the same sign in all, with a spread of 0.14 eV, or 3% of its mean size"}, "relaxed_structure": {"HSE06": {"bonds_angstrom": {"H305": {"Hf205": 2.12, "Hf181": 2.16, "Hf201": 2.21}}, "largest_move_of_a_host_atom_angstrom": {"within 5 Å": 0.14, "beyond": 0.05}, "near_atoms_angstrom": {"H305": [0.0, 0.0, 0.0], "Hf205": [-0.1, -1.75, 1.19], "Hf181": [-1.01, 1.19, -1.5], "Hf201": [1.73, 1.14, 0.76], "O191": [0.44, 2.37, -0.38], "O209": [1.56, -0.6, 1.83], "O185": [-2.57, 0.03, -0.65], "O186": [2.58, 0.06, -0.72], "O221": [-1.06, -0.57, 2.53], "O173": [-1.04, -0.54, -2.59], "O190": [1.27, -2.52, -0.39], "O193": [-1.35, -2.54, -0.31], "O217": [0.31, 1.98, 2.26], "O195": [-2.19, 2.52, -0.33], "O169": [0.3, 2.03, -2.9], "Hf178": [2.55, -1.67, -1.88], "O161": [1.54, -0.57, -3.25]}}, "r²SCAN": {"bonds_angstrom": {"H305": {"Hf205": 2.11, "Hf181": 2.14, "Hf201": 2.21}}, "largest_move_of_a_host_atom_angstrom": {"within 5 Å": 0.14, "beyond": 0.04}}}, "electrons": {"HSE06": {"oxide_edges_nearest_the_defect_in_the_clean_stack_eV": {"valence": -3.52, "conduction": 2.16}, "those_edges_as_the_layer_of_defects_shifts_them_eV": {"valence": -3.87, "conduction": 1.81}, "peaks_that_it_adds_in_that_gap": "none found", "bader_electrons_gained_by_the_electrode": 0.38, "bader_charges": {"H305": -0.64, "Hf205": 2.71, "Hf181": 2.73, "Hf201": 2.73}, "their_changes_from_the_clean_stack": {"Hf205": -0.06, "Hf181": -0.04, "Hf201": -0.04}, "spin_on_the_near_atoms_muB": 0.0, "shift_of_the_oxide's_bands_eV_by_distance_from_that_interface": {"4 Å": -0.16, "7 Å": -0.29, "11 Å": -0.34, "15 Å": -0.25, "18 Å": -0.14}}, "LAK": {"oxide_edges_nearest_the_defect_in_the_clean_stack_eV": {"valence": -2.76, "conduction": 2.04}, "those_edges_as_the_layer_of_defects_shifts_them_eV": {"valence": -3.11, "conduction": 1.7}, "peaks_that_it_adds_in_that_gap": "none found", "bader_electrons_gained_by_the_electrode": 0.36, "bader_charges": {"H305": -0.67, "Hf205": 2.72, "Hf181": 2.74, "Hf201": 2.74}, "their_changes_from_the_clean_stack": {"Hf205": -0.06, "Hf181": -0.03, "Hf201": -0.04}, "spin_on_the_near_atoms_muB": 0.0, "shift_of_the_oxide's_bands_eV_by_distance_from_that_interface": {"4 Å": -0.15, "7 Å": -0.28, "11 Å": -0.34, "15 Å": -0.25, "18 Å": -0.13}}, "r²SCAN": {"oxide_edges_nearest_the_defect_in_the_clean_stack_eV": {"valence": -2.65, "conduction": 1.93}, "those_edges_as_the_layer_of_defects_shifts_them_eV": {"valence": -2.98, "conduction": 1.6}, "peaks_that_it_adds_in_that_gap": "none found", "bader_electrons_gained_by_the_electrode": 0.34, "bader_charges": {"H305": -0.64, "Hf205": 2.67, "Hf181": 2.69, "Hf201": 2.68}, "their_changes_from_the_clean_stack": {"Hf205": -0.06, "Hf181": -0.04, "Hf201": -0.04}, "spin_on_the_near_atoms_muB": 0.0, "shift_of_the_oxide's_bands_eV_by_distance_from_that_interface": {"4 Å": -0.14, "7 Å": -0.27, "11 Å": -0.33, "15 Å": -0.24, "18 Å": -0.13}}}, "run_times": ["search of the defect's forms with the learned potential PET-MAD (304 atoms): 177 s on 16 vCPUs (AMD EPYC).", "relaxation with r²SCAN (304 atoms): 142 s on 16 vCPUs (AMD EPYC).", "single point with r²SCAN, 4 runs (304 atoms): 328 to 2,879 s each on 32 vCPUs (AMD EPYC, AMD EPYC 9755).", "relaxation with r²SCAN, 3 runs (304 atoms): 592 to 1,505 s each on 32 vCPUs (AMD EPYC 9755, Intel Xeon).", "relaxations with a learned potential, and not DFT (304 atoms): 14 s on one shared H100.", "single point with HSE06, 2 runs (304 atoms): 528 to 545 s each on one H200.", "relaxation with HSE06 (304 atoms): 57 s on one H200.", "relaxation with HSE06 (304 atoms): 1,514 s on 60 vCPUs (AMD EPYC).", "run in the DFT code that needed a larger machine (304 atoms): 1,296 s on 60 vCPUs (AMD EPYC).", "single point with HSE06 (304 atoms): 383 s on one H100.", "single point with LAK, 2 runs (304 atoms): 719 to 2,300 s each on 32 vCPUs (AMD EPYC, AMD EPYC 9755)."]}